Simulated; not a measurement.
{"formula": "InWO4F", "space_group": "C2/m", "property": "refractive index and optical absorption", "method": {"name": "r²SCAN by independent particles, moved to HSE06's gap, without excitons, local fields, phonons or spin–orbit coupling", "program": "dft", "known_error": "In our tests on 54 crystals with direct gaps over 1.2 eV, it missed the refractive index measured below the gap by 3% on average, while Abbe numbers were about a quarter too high, and absorption near the edge was often only half the measured."}, "notes": ["If p, d or f levels of W form a band edge, spin–orbit coupling mixes them, which can brighten a weak or forbidden transition, though not one that parity forbids, and can shrink the spread between polarisations.", "The onsets share the error of HSE06's gap. In our tests on 35 oxides of early transition metals to which it gave over 4 eV, HSE06's gap was always wider than the measured one, mostly an edge of absorption, by 1.0 eV on average.", "Coordinates of k are in the reciprocal axes of the conventional cell.", "The remaining notes are on the crystal's structure and ground state.", "In a wide-gap oxide of Ti, V, Nb, Ta, Mo or W, the gap in r²SCAN is typically 0 to 15% below the measured edge of absorption, by our tests."], "values": {"refractive_index_at_long_wavelengths": 1.73, "electronic_permittivity": 2.99, "refractive_index_at_589_nm": 1.75, "refractive_index_at_589_nm_by_polarisation": {"at 6° from a": 1.74, "nearly perpendicular to the ab plane": 1.75, "along b": 1.77}, "birefringence_at_long_wavelengths": 0.03, "birefringence_at_589_nm": 0.032, "abbe_number": 41, "onset_of_direct_absorption_at_1_per_μm_eV": 6.27, "onset_above_band_gap_eV": 0.15, "onset_of_direct_absorption_at_10_per_μm_eV": 6.36, "direct_absorption_at_589_nm_per_μm": 0, "efficiency_of_an_ideal_solar_cell_0.5_μm_thick_by_direct_absorption_percent": 0.0}, "structure": {"cell": {"a": 9.167, "b": 7.122, "c": 8.353, "beta": 118.08}, "sites": [["In", "4i", 0.1784, 0, 0.1911], ["W", "4i", 0.3625, 0, 0.7041], ["O", "4i", 0.2254, 0, 0.4672], ["O", "4i", 0.4315, 0, 0.2611], ["O", "8j", 0.1724, 0.2976, 0.1953], ["F", "4i", 0.0816, 0, 0.9074]], "relaxed_in": "r²SCAN", "starting_structure": "a calculated one from the Alexandria database"}, "ground_state": {"method": "r²SCAN", "program": "dft", "energy_above_hull_meV_per_atom": 29, "magnetic_order": "none"}, "notes_on_the_results": {"notes": ["Every transition is moved up by 1.11 eV, which makes the least direct gap 6.15 eV, as in HSE06. The band gap in HSE06 is 6.12 eV, and without phonons nothing is absorbed between the two.", "The transition across r²SCAN's least direct gap, at the zone-boundary point k = (0, 0, 0.5), is forbidden or nearly so: its Kane energy 2|p|²/m is under 0.01 eV. The first transition at that point whose mean Kane energy is 1 eV or more lies 0.64 eV higher.", "Some polarisation reaches 1 per μm at 6.23 eV, and at 6.55 eV all of them do, a spread of 0.32 eV. The first polarisation lies along b and the last at 6° from c, 90° apart.", "Up to 13 eV, the mean ε₂, smoothed by 0.1 eV, has peaks of 5.6 at 7.2 eV, 4.0 at 9.1 eV and 3.9 at 10.4 eV."]}, "run_times": {"this_property": ["HSE06 single point with band energies (14 atoms, 30 k-points, bands at 5 k-points): 15 s on 16 vCPUs (AMD EPYC).", "r²SCAN single point with independent-particle optics (14 atoms, 75 k-points, 117 bands, k·p interpolation between the k-points): 85 s on 4 vCPUs (AMD EPYC).", "r²SCAN single point with independent-particle optics (14 atoms, 75 k-points, 1 k-point for the optics, 40 empty bands): 21 s on 4 vCPUs (AMD EPYC).", "Together these used 11 vCPU-minutes."]}}